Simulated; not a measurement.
{"material": "amorphous B₆₅Al₃₅ oxide", "nominal_atomic_percent": {"Al": 14.0, "B": 26.0, "O": 60.0}, "how_its_cells_were_made": "The learned potential PET-MAD-S 1.6 cooled 6 melts of about 100 atoms (starting temperature 3100 to 3500 K) at 87 to 97 K/ps, with its pressure corrected to DFT's, to 45% of their starting temperature, and then to 300 K in a few ps. VASP, in r²SCAN+rVV10 without spin, then relaxed each glass's atoms and volume at 0 K. Springs kept the hot anions from pairing. So fast a quench leaves more disorder than a real glass has, and the composition may really crystallise or unmix.", "cell": "Number 3 of 6. One cell's values scatter about the glass's.", "atoms_in_the_cell": {"Al": 14, "B": 26, "O": 60}, "structure": {"method": "A learned potential's quench, last relaxed in r²SCAN+rVV10 by our DFT code.", "cubic_cell_side_angstrom": 10.593, "positions_angstrom": {"Al": [[7.99, 4.34, 10.4], [6.37, 1.11, 6.83], [1.83, 0.23, 4.91], [3.63, 10.22, 7.59], [0.6, 10.54, 7.57], [4.52, 9.06, 5.4], [7.14, 2.89, 2.52], [5.36, 3.49, 4.7], [9.15, 1.42, 8.71], [4.55, 8.17, 2.22], [1.55, 2.83, 8.3], [6.34, 6.56, 4.16], [9.8, 9.34, 4.89], [10.56, 4.12, 2.09]], "B": [[10.19, 3.74, 9.91], [0.95, 4.92, 6.48], [1.78, 6.92, 10.46], [1.93, 2.24, 3.1], [0.01, 6.7, 1.62], [4.31, 7.94, 8.31], [2.68, 9.03, 3.09], [8.51, 3.96, 4.07], [5.67, 2.67, 0.08], [4.35, 2.31, 2.16], [8.23, 6.44, 2.23], [4.25, 6.6, 10.38], [7.23, 5.41, 7.86], [0.52, 7.45, 8.37], [9.18, 4.58, 6.38], [8.5, 10.31, 0.18], [4.47, 2.07, 8.64], [5.12, 9.09, 10.28], [0.61, 7.19, 5.79], [5.2, 5.47, 6.52], [8.33, 0.23, 2.8], [9.38, 8.92, 9.12], [3.23, 4.13, 6.18], [6.95, 9.09, 5.59], [5.94, 5.93, 1.39], [6.47, 9.85, 1.43]], "O": [[4.28, 6.79, 8.96], [7.63, 1.32, 3.04], [4.69, 2.11, 0.84], [5.18, 5.61, 0.33], [3.36, 10.41, 5.79], [6.09, 6.03, 7.37], [0.76, 7.32, 0.67], [9.89, 7.67, 8.96], [0.46, 5.72, 2.43], [2.1, 10.21, 8.27], [8.96, 3.65, 2.8], [1.19, 2.97, 2.24], [3.21, 2.47, 8.6], [1.51, 1.8, 4.3], [1.67, 9.69, 3.62], [5.44, 6.57, 2.55], [4.59, 9.16, 9.01], [5.32, 2.95, 2.93], [8.46, 9.12, 10.13], [5.91, 2.42, 5.88], [2.99, 8.86, 1.8], [4.07, 8.32, 7.02], [6.87, 3.16, 0.68], [6.05, 10.09, 5.97], [5.48, 5.38, 5.15], [1.59, 6.99, 9.08], [7.15, 3.91, 4.05], [7.95, 4.8, 6.85], [0.66, 7.77, 7.05], [10.33, 4.81, 7.11], [0.87, 3.76, 9.59], [3.59, 3.58, 5.05], [2.97, 6.48, 0.35], [7.5, 5.41, 9.16], [8.26, 9.07, 5.69], [9.08, 3.21, 9.27], [7.94, 6.54, 3.53], [10.59, 7.77, 4.79], [7.32, 5.66, 1.36], [9.25, 7.02, 1.6], [5.89, 10.08, 0.19], [4.86, 0.93, 7.92], [7.84, 10.19, 1.49], [4.93, 7.94, 0.39], [3.77, 8.44, 3.91], [3.22, 1.84, 2.68], [5.51, 2.71, 9.33], [5.89, 9.32, 2.48], [0.38, 10.36, 5.84], [0.26, 1.66, 7.98], [9.26, 10.16, 3.44], [9.71, 4.37, 0.48], [1.89, 3.93, 6.78], [4.03, 4.93, 6.97], [7.81, 1.19, 7.7], [9.78, 10.01, 8.41], [1.28, 5.95, 5.69], [8.97, 0.89, 10.43], [6.11, 8.05, 5.07], [9.38, 4.17, 5.08]]}}, "density": {"method": "The volume that VASP's r²SCAN+rVV10 gave after the learned potential's quench.", "known_error": "It was 4% from the measured density (root mean square) in 45 oxide glasses and dense films.", "g_per_cm3": 2.26}, "thermal_conductivity": {"method": "Calculated by the harmonic theory of Allen and Feldman, in r²SCAN+rVV10 without spin, by our plane-wave PAW DFT code. That relaxed the cell's atoms again at its volume, to 0.003 eV/Å, and found its force constants by perturbation theory, at 500 eV and Γ. They were interpolated to 4×4×4 wavevectors, with the long-ranged forces of the Born charges. A mode's diffusivity sums its couplings to the others by the heat flux, and we gave that sum's delta function a Gaussian's standard deviation of 1.9 meV, which is four spacings of the lower half of the modes. The modes have Bose–Einstein statistics, and the structure is frozen at every temperature. Anharmonicity, the long free paths of sound waves, any electrons' heat and a film's interfaces are left out.", "known_error": "It usually reads low, and it failed its check on films. For about 55 bulk oxide glasses at room temperature, it gave a median 0.8 of the measured value, and 0.65 to 1.1 for eight in ten. About a quarter of those were measured as diffusivities, which we multiplied by our own heat capacities. For 19 oxide and nitride films the median was 0.8 too, but that range was 0.5 to 1.6, and it predicted the changes between one laboratory's films no better than assuming none. In–Zn and In–Ga–Zn oxides read 0.45 to 0.75, and no oxide of Hf or Zr could be checked. Other temperatures are nearly unchecked, and the cold values can be much lower still, as Si₃N₄'s was at 100 K.", "at_300_k_w_per_m_k": 0.774, "along_x_y_and_z_at_300_k_w_per_m_k": [0.999, 0.493, 0.828], "by_temperature_w_per_m_k": {"100 K": 0.36, "150 K": 0.503, "200 K": 0.615, "250 K": 0.704, "300 K": 0.774, "400 K": 0.875, "500 K": 0.943, "600 K": 0.991}}, "dielectric_response": {"method": "Perturbation theory in r²SCAN+rVV10 by our DFT code, on a shifted 2×2×2 mesh, with the ions' part from the harmonic modes at Γ. One soft mode can dominate that part in a cell.", "known_error": "These weren't themselves checked against measurements. In 356 oxide cells both constants were a median 2% above those of a method in VASP, whose static constant erred by about 25% against measured oxides. That one was 1.6 to 1.8 times too high for five of nine films with much La or Zr, and only 0.4 to 0.6 of the four highest measured constants, those of Nb₂O₅, SrTa₂O₆, LaLuO₃ and a bismuth borate.", "electronic_dielectric_constant": 2.35, "static_dielectric_constant": 4.74, "mean_born_charges_e": {"Al": 2.74, "B": 2.19, "O": -1.59}}, "run_times": ["r²SCAN+rVV10 relaxation, perturbation theory with a field and Allen–Feldman sums in our DFT code (100 atoms): 333 s on 16 vCPUs (AMD EPYC)."]}